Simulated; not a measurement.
{"formula": "Tl2Au2UTe4", "space_group": "C2/m", "property": "electric field gradients and quadrupole couplings", "method": {"name": "r²SCAN+rVV10", "program": "dft", "known_error": "These runs use the DFT code's usual PAW data, as the ground state did."}, "notes": ["The gradients are for atoms at rest. Vzz is the tensor's principal value of largest size. A coupling is the size of eQVzz/h, for the isotope's tabulated quadrupole moment Q (Stone, IAEA, INDC(NDS)-0833, 2021). A site's number counts its element's sites in the structure's order.", "Spin–orbit coupling is left out, which can move the gradients at and beside Tl, Au, U and Te. In our tests it moved some heavy elements' by next to nothing, and Bi's in Bi₂Se₃ by over half.", "We haven't compared a gradient at Tl with measurement, so the known error doesn't cover it.", "The gradients are those of the magnetic state, whose order, uneven filling of the orbitals or slight distortion can give a site a gradient or an asymmetry that the structure's symmetry forbids. Where it makes a site's atoms differ, the largest is given. An NQR line leaves out the hyperfine field of that order, which would split it.", "The remaining notes are on the crystal's structure and ground state.", "A partly filled 5f shell has several states in r²SCAN, and a calculation can end in one that is up to 0.1 eV per atom above the lowest, with another gap and another ranking of the magnetic orders.", "The ground state's moments on uranium are the spins alone, without the orbital moments that spin–orbit coupling brings. The real moments on uranium, and their order, may be quite different, or they may vanish.", "Without spin–orbit coupling, a narrow gap in r²SCAN+rVV10 of a compound of Sb, Te, Hg or Tl can be too wide as well as too narrow.", "r²SCAN+rVV10 can choose the wrong magnetic order, or give one to a crystal that really has none."], "caution": "The crystal's structure or ground state is in some doubt; see the notes after the results.", "structure": {"cell": {"a": 15.63, "b": 4.353, "c": 8.515, "beta": 110.16}, "sites": [["Tl", "4i", 0.1322, 0, 0.5822], ["Au", "4i", 0.3189, 0, 0.0062], ["U", "2a", 0, 0, 0], ["Te", "4i", 0.202, 0, 0.2136], ["Te", "4i", 0.4873, 0, 0.2507]], "relaxed_in": "r²SCAN+rVV10", "starting_structure": "a calculated one from the Alexandria database"}, "values": {"sites": {"Tl": {"Vzz_1e21_V_per_m2": 5.14, "asymmetry": 0.3}, "Au": {"Vzz_1e21_V_per_m2": 6.06, "asymmetry": 0.16, "Vzz_axis": "towards a neighbouring Te", "isotope": "197Au", "quadrupole_coupling_size_MHz": 80.2, "highest_NQR_line_MHz": 40.3}, "U": {"Vzz_1e21_V_per_m2": null}, "Te1": {"Vzz_1e21_V_per_m2": -22.6, "asymmetry": 0.71}, "Te2": {"Vzz_1e21_V_per_m2": 26.8, "asymmetry": 0.02}}}, "ground_state": {"method": "r²SCAN+rVV10", "program": "dft", "energy_above_hull_meV_per_atom": 12, "magnetic_order": "antiferromagnetic"}, "notes_on_the_results": {"notes": ["In 10²¹ V/m², Vzz comes out as +13.5 (asymmetry 0.73) at U. That isn't given as a value, since the f shell may be partly filled, and this calculation can't be relied on for which of its orbitals are filled.", "By Löwdin's projections in the DFT code, Au's d orbitals hold 9.75 electrons, and dxy + dx²−y² − (dxz + dyz)/2 − dz² is 0.00, with z along the axis of Vzz. These counts move charge from anions to cations, so they compare only between sites with like neighbours, and to about 0.03 electron. A positive imbalance makes Vzz more positive, but uneven p orbitals, which aren't counted, often outweigh it.", "The gradient at Au is less sure than the known error says. Those of linear gold(I) were 11 to 38% too small, and those of square-planar gold(III) up to 1.9 mm/s off, most of all where the measured one is near zero.", "The remaining notes are on the crystal's structure and ground state.", "Relaxing the crystal in its magnetic order failed or led to another order, so its structure is not its own minimum.", "The ground state's band edges weren't searched for again with spin–orbit coupling, so its gap with that may be too wide."]}, "run_times": {"this_property": ["r²SCAN+rVV10 single point with electric field gradients (18 atoms, 180 k-points, spin-polarised): 13 min on 16 vCPUs (Intel Xeon).", "r²SCAN+rVV10 single point, with its SCF unconverged (18 atoms, 180 k-points, spin-polarised): 22 min on 16 vCPUs (Intel Xeon).", "r²SCAN+rVV10 single point (18 atoms, 180 k-points, spin-polarised): 17 min on 32 vCPUs (Intel Xeon).", "Together these used 18 vCPU-hours."]}}